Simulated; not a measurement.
{"formula": "SrBi6V4O20", "space_group": "P-1", "property": "dielectric response", "method": {"name": "r²SCAN perturbation theory, at 0 K", "program": "dft", "known_error": "In our tests of r²SCAN on salts of Pb or Bi, without spin–orbit coupling, the static permittivity was typically 17% from the measured one and up to 68% (12 crystals), and no electronic permittivity under 10 was compared with a measurement."}, "notes": ["The indices and the reflectance, at normal incidence, hold well below the gap and above the vibrations, and the polarisability is by Clausius and Mossotti's relation. A single permittivity is a mean over directions, and the single index and the reflectance follow from the mean electronic permittivity. The principal indices are listed lowest first, and the birefringence is their spread.", "Tensors have x along a and y in the plane of a and b, and a Born tensor is that of the atom at its site's listed position, with a row for each direction of the field. An element's sites are numbered in the structure's order.", "The listed frequencies are harmonic, at Γ and transverse, with each degenerate set given once. Stability away from Γ wasn't calculated.", "The remaining notes are on the crystal's structure and ground state.", "With spin–orbit coupling a gap in r²SCAN is usually too narrow, so it needn't be nearer the real one than the gap without."], "caution": "The crystal's structure or ground state is in some doubt; see the notes after the results.", "values": {"static_permittivity": 37.8, "electronic_permittivity": 4.95, "ionic_permittivity": 32.8, "refractive_index": 2.23, "principal_refractive_indices": [2.157, 2.247, 2.269], "birefringence": 0.112, "reflectance_below_the_gap": 0.144, "electronic_polarisability_Å3_per_formula_unit": 62.7, "static_permittivity_tensor": [[36.6, 7.0, -7.6], [7.0, 25.8, -0.6], [-7.6, -0.6, 50.9]], "electronic_permittivity_tensor": [[5.01, 0.16, -0.14], [0.16, 4.95, 0.14], [-0.14, 0.14, 4.89]], "born_charges_e": [{"site": "Sr", "mean": 2.66, "tensor": [[2.31, 0.26, 0.41], [-0.18, 2.88, 0.09], [0.43, 0.05, 2.79]]}, {"site": "Bi1", "mean": 4.77, "tensor": [[5.62, 0, -0.17], [0.4, 4.68, -0.71], [0.1, -0.73, 4.02]]}, {"site": "Bi2", "mean": 4.63, "tensor": [[4.36, 0.1, -1.02], [0.32, 4.88, 0.5], [-0.21, 0.47, 4.66]]}, {"site": "Bi3", "mean": 5.1, "tensor": [[5.27, -0.07, 0], [0.55, 4.46, -0.1], [-0.68, 0.26, 5.57]]}, {"site": "V1", "mean": 4.14, "tensor": [[4.36, 0.37, 0.07], [0.03, 4.3, 0.91], [-0.47, 0, 3.76]]}, {"site": "V2", "mean": 3.95, "tensor": [[3.77, 0.8, 0.2], [-0.79, 4.19, 0.26], [-0.05, 0.55, 3.9]]}, {"site": "O1", "mean": -2.17, "tensor": [[-1.38, -0.26, -1.16], [-0.27, -1.64, -0.53], [-1.14, -0.23, -3.49]]}, {"site": "O2", "mean": -2.27, "tensor": [[-4.01, -1.54, 0.3], [-1.09, -1.73, -0.08], [0.2, 0.04, -1.08]]}, {"site": "O3", "mean": -2.39, "tensor": [[-3.42, -1.19, 1.26], [-0.98, -1.88, 0.98], [1.56, 1.09, -1.88]]}, {"site": "O4", "mean": -2.46, "tensor": [[-0.82, -0.31, -0.41], [-0.11, -4.48, -1.05], [-0.35, -0.95, -2.08]]}, {"site": "O5", "mean": -2.41, "tensor": [[-4.13, 1.0, 0.58], [1.0, -1.26, 0.07], [0.41, 0.08, -1.83]]}, {"site": "O6", "mean": -2.63, "tensor": [[-1.48, -0.22, -0.59], [-0.32, -3.22, -0.14], [-0.64, -0.36, -3.18]]}, {"site": "O7", "mean": -2.15, "tensor": [[-1.87, -0.04, 1.25], [0.06, -0.88, -0.31], [1.36, -0.4, -3.7]]}, {"site": "O8", "mean": -2.35, "tensor": [[-1.01, 0.2, -0.22], [0.28, -4.03, -1.23], [-0.17, -1.09, -1.99]]}, {"site": "O9", "mean": -2.84, "tensor": [[-2.7, 0.22, 0.5], [0.04, -3.26, 0.56], [0.74, 0.55, -2.57]]}, {"site": "O10", "mean": -2.26, "tensor": [[-3.71, 0.81, -0.8], [0.94, -1.56, 0.84], [-0.88, 0.72, -1.51]]}], "infrared_active_frequencies_cm-1": [49, 53, 63, 71, 80, 85, 97, 104, 112, 118, 121, 129, 141, 153, 169, 177, 180, 194, 195, 231, 245, 256, 291, 294, 316, 328, 335, 346, 354, 367, 372, 397, 404, 414, 469, 487, 518, 758, 768, 770, 792, 812, 837, 851, 873], "permittivity_that_each_adds": [2.51, 8.14, 0.29, 3.29, 1.01, 1.8, 3.02, 0.64, 1.27, 1.48, 1.3, 0.77, 0.63, 1.45, 0.64, 0.29, 0.48, 0.05, 0.07, 0.29, 0.14, 0.28, 0.01, 0.28, 0.14, 0.17, 0.02, 0.04, 0.18, 0.03, 0.06, 0.09, 0.02, 0.12, 0.37, 0.28, 0.16, 0.09, 0.12, 0.33, 0.24, 0.18, 0.06, 0.01, 0.04], "other_optical_frequencies_cm-1": [39, 57, 68, 73, 78, 88, 93, 111, 117, 121, 123, 135, 139, 147, 151, 165, 180, 184, 203, 232, 251, 279, 304, 310, 316, 334, 346, 356, 364, 381, 391, 401, 425, 434, 441, 532, 587, 750, 760, 773, 776, 804, 844, 862, 869], "highest_polar_longitudinal_frequency_cm-1": 918}, "structure": {"cell": {"a": 7.149, "b": 7.95, "c": 9.384, "alpha": 106.65, "beta": 93.75, "gamma": 112.68}, "sites": [["Sr", "1a", 0, 0, 0], ["Bi", "2i", 0.2008, 0.7104, 0.6705], ["Bi", "2i", 0.3438, 0.1264, 0.519], ["Bi", "2i", 0.4235, 0.7913, 0.0713], ["V", "2i", 0.0533, 0.275, 0.7596], ["V", "2i", 0.3446, 0.3945, 0.2607], ["O", "2i", 0.0529, 0.791, 0.4258], ["O", "2i", 0.1059, 0.2439, 0.2741], ["O", "2i", 0.1296, 0.8314, 0.1447], ["O", "2i", 0.1692, 0.5254, 0.837], ["O", "2i", 0.2318, 0.1804, 0.7575], ["O", "2i", 0.3345, 0.9097, 0.8959], ["O", "2i", 0.3541, 0.3048, 0.0751], ["O", "2i", 0.3745, 0.6313, 0.3143], ["O", "2i", 0.4453, 0.9636, 0.6281], ["O", "2i", 0.4691, 0.6257, 0.6305]], "relaxed_in": "r²SCAN", "starting_structure": "a calculated one from the Materials Project"}, "ground_state": {"method": "r²SCAN", "program": "dft", "energy_above_hull_meV_per_atom": 0, "magnetic_order": "none"}, "notes_on_the_results": {"notes": ["Of the 32.8 that the ions add to the mean permittivity, 8.14 comes from the vibration at 53 cm⁻¹ (kinetic energy 41% Sr, 28% O and 27% Bi), 3.29 from that at 71 cm⁻¹ (64% Bi, 19% O and 10% Sr) and 3.02 from that at 97 cm⁻¹ (45% O, 24% Bi and 22% V). The lowest vibration that adds 0.1 or more is at 49 cm⁻¹ (60% Bi, 25% Sr and 12% O), and adds 2.51. The polar vibrations' mean frequency, weighted by what each adds and taken over inverse squares, is 74 cm⁻¹.", "The lowest optical vibration's kinetic energy is 96% Bi, and the highest one's 94% O.", "The structure's symmetry forbids piezoelectricity.", "The remaining notes are on the crystal's structure and ground state.", "The ground state's band edges weren't searched for again with spin–orbit coupling, so its gap with that may be too wide.", "Without spin–orbit coupling, a wide gap in r²SCAN of an oxide of Bi is typically within about 10% of the measured edge of absorption."]}, "run_times": {"this_property": ["r²SCAN DFPT Γ-point phonons, permittivity and Born charges with their ground state (31 atoms, 24 k-points, further k-points of its own for the field's response): 2.5 min on 16 vCPUs (AMD EPYC).", "r²SCAN DFPT Γ-point phonons with their ground state (31 atoms, 100 k-points): 6.8 min on 16 vCPUs (AMD EPYC).", "Together these used 2.5 vCPU-hours."]}}